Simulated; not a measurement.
{"formula": "Bi5Nb3O15", "space_group": "Pnc2", "property": "refractive index and optical absorption", "method": {"name": "r²SCAN+rVV10 by independent particles, moved to HSE06's gap, without excitons, local fields, phonons or spin–orbit coupling", "program": "dft", "known_error": "In our tests on 54 crystals with direct gaps over 1.2 eV, it missed the refractive index measured below the gap by 3% on average, while Abbe numbers were about a quarter too high, and absorption near the edge was often only half the measured."}, "notes": ["Local fields would lower the index and the absorption most for light polarised perpendicular to its layers. In our tests on four layered semiconductors, that index less the one within the layers was 0.2 to 0.6 too high, so a large birefringence may be half the real one, and a small one many times too small or of the wrong sign. If p, d or f levels of Bi form a band edge, spin–orbit coupling mixes them, which can brighten a weak or forbidden transition, though not one that parity forbids, and can shrink the spread between polarisations.", "The onsets share the error of HSE06's gap. In our tests on 25 oxides of early transition metals to which it gave 2 to 4 eV, HSE06 missed the measured gap, mostly an edge of absorption, by 0.4 eV on average, and was usually too wide.", "The remaining notes are on the crystal's structure and ground state.", "The gap in r²SCAN+rVV10 is typically 20 to 30% too narrow, by our tests."], "caution": "Some of these results are doubtful; see the notes after them.", "values": {"refractive_index_at_long_wavelengths": 2.31, "electronic_permittivity": 5.36, "refractive_index_at_589_nm": 2.39, "refractive_index_at_589_nm_by_polarisation": {"along a": 2.38, "along b": 2.43, "along c": 2.37}, "birefringence_at_long_wavelengths": 0.051, "birefringence_at_589_nm": 0.062, "abbe_number": null, "onset_of_direct_absorption_at_1_per_μm_eV": 3.98, "onset_above_band_gap_eV": 1.43, "onset_of_direct_absorption_at_10_per_μm_eV": 4.74, "direct_absorption_at_589_nm_per_μm": 0, "efficiency_of_an_ideal_solar_cell_0.5_μm_thick_by_direct_absorption_percent": 0.9}, "structure": {"cell": {"a": 21.428, "b": 5.459, "c": 5.53}, "sites": [["Bi", "2a", 0, 0, 0], ["Bi", "4c", 0.257, 0.0097, 0.0581], ["Bi", "4c", 0.3765, 0.5206, 0.0155], ["Nb", "2b", 0.5, 0, 0.0751], ["Nb", "4c", 0.1093, 0.0004, 0.5808], ["O", "2a", 0, 0, 0.6177], ["O", "4c", 0.0904, 0.771, 0.8681], ["O", "4c", 0.0885, 0.2445, 0.853], ["O", "4c", 0.1919, 0.0082, 0.5864], ["O", "4c", 0.3063, 0.7496, 0.3251], ["O", "4c", 0.3084, 0.2444, 0.3134], ["O", "4c", 0.4117, 0.5922, 0.6356], ["O", "4c", 0.4804, 0.2458, 0.3635]], "relaxed_in": "r²SCAN+rVV10", "starting_structure": "a calculated one from the Materials Project"}, "ground_state": {"method": "r²SCAN+rVV10", "program": "dft", "energy_above_hull_meV_per_atom": 14, "magnetic_order": "none"}, "notes_on_the_results": {"notes": ["Every transition is moved up by 0.84 eV, which makes the least direct gap 2.56 eV, as in HSE06. That is also its band gap.", "The transition across r²SCAN+rVV10's least direct gap, at Γ, is forbidden or nearly so: its Kane energy 2|p|²/m is under 0.01 eV. The first transition at that point whose mean Kane energy is 1 eV or more lies 1.87 eV higher.", "Direct absorption that is under 1 per μm, but can still matter in a thick piece, begins at the least direct gap of 2.56 eV.", "Some polarisation reaches 1 per μm at 3.33 eV, and at 4.27 eV all of them do, a spread of 0.93 eV. By axis, it is first reached at 3.33 eV along a, 4.22 eV along b and 4.27 eV along c. In between, the strongest absorption falls back to 0.96 per μm, at 3.43 eV.", "Up to 10 eV, the mean ε₂, smoothed, has a peak of 9.4 at 6.6 eV.", "The mean index rises by 0.0615 from 656 to 486 nm, for an Abbe number of 22.7, which doesn't count, since the crystal absorbs at or near those wavelengths.", "Sunlight (AM1.5G) offers 5.5 mA/cm² above the band gap of 2.56 eV, of which a film 500 nm thick on a mirror, with no reflection at its front, absorbs 0.5. With only the radiative loss of a perfect absorber with that gap, a film's efficiency would be 0.9%.", "Spin–orbit coupling, which is left out, widens the least direct gap by 0.12 eV, and may move the onsets by as much."]}, "run_times": {"this_property": ["HSE06 single point with band energies (46 atoms, 18 k-points, bands at 2 k-points): 99 s on 32 vCPUs (Intel Xeon).", "r²SCAN+rVV10 single point with independent-particle optics, 2 runs (46 atoms, 24 k-points): 52 s (1 k-point for the optics, 95 empty bands) and 11 min (168 empty bands) on 16 vCPUs (AMD EPYC).", "Together these used 4.2 vCPU-hours."]}}